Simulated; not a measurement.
{"formula": "Y2TeSe2", "space_group": "Immm", "property": "point defect", "of": {"defect": "Br on Se's site"}, "method": {"name": "HSE06 supercell at one k-point, with the atoms held where r²SCAN+rVV10 left them after a search in PBEsol, and corrected for its size", "program": "VASP 6.6.1, with our DFT code for the band gap and the permittivities, and pydefect 0.10.1 for the correction"}, "notes": ["Charges from +1 to −1 were calculated, in a supercell of 50 atoms whose images lie 12.0 Å apart. There, at one mean-value k-point, away from Γ, VASP relaxed ten defect structures with PBEsol, and then, with r²SCAN+rVV10, the best at each charge that the defect held. A relaxation stops, often at its first step in the second functional, once it is predicted to gain under 4 meV more in the first or 8 meV in the second, and that gain is counted. One that runs out of steps may have up to 50 meV left. The size correction (after Kumagai and Oba) uses a static permittivity of 11.9 to 16.4 by axis.", "Only the nearest neighbours are listed, so longer bonds may be left out.", "A shallow level's depth isn't the hybrid's own, since the model takes its mass and permittivity from the study in r²SCAN.", "The remaining notes are on the crystal's structure and ground state.", "The gap in r²SCAN+rVV10 is typically 20 to 30% too narrow, by our tests.", "With spin–orbit coupling a gap in r²SCAN+rVV10 is usually too narrow, so it needn't be nearer the real one than the gap without."], "caution": "Some of these results are doubtful; see the notes after them.", "values": {"host_band_gap_eV": 2.14, "stable_charges": [1, 0], "transition_levels": [{"charges": "+1/0", "above_valence_band_eV": 2.11, "below_conduction_band_eV": 0.03, "kind": "shallow donor"}]}, "structure": {"cell": {"a": 4.225, "b": 5.631, "c": 13.301}, "sites": [["Y", "4i", 0, 0, 0.1658], ["Te", "2b", 0, 0.5, 0.5], ["Se", "4j", 0.5, 0, 0.3096]], "relaxed_in": "r²SCAN+rVV10", "starting_structure": "a calculated one, made by putting other elements into a structure from the Materials Project or the Crystallography Open Database and relaxing it with the learned potential PET-OMat"}, "ground_state": {"method": "r²SCAN+rVV10", "program": "our DFT code", "energy_above_hull_meV_per_atom": 14, "magnetic_order": "none"}, "notes_on_the_results": {"notes": ["VASP then ran HSE06 on two of the defect's structures and on the perfect cell, with the atoms held. Those are the states that were stable in r²SCAN or might become so, and the hybrid hasn't tested any other charge. The valence-band top is the perfect cell's highest level, moved by r²SCAN's step from its k-point to the true top, and the gap of 2.1 eV is HSE06's by our DFT code. These values leave out spin–orbit coupling, which narrows the ground state's gap by 0.15 eV.", "As the Fermi level rises through the gap, the defect's charge goes from +1 to 0. (+1/0) is shallow: no deeper state of its electron was found, and a hydrogen-like model with a calculated band mass of 0.4 free-electron masses binds it by roughly 0.027 eV. No negative state was found to be stable in the gap.", "Counting from the valence-band top, the study from r²SCAN+rVV10's energies, in the same gap, has (+1/0) shallow, about 0.027 eV from the conduction-band bottom by a hydrogen-like model.", "At a charge of +1, it has 4 Y at 3.00 Å, where Se had 4 Y at 2.84 Å.", "In HSE06 some of the charge is in a band at a charge of 0, so that state is left out.", "At a charge of −1 the extra electrons spread widely from each of the search's usual starting structures that settled in PBEsol, whose conduction band lies too low. So four distorted starting structures were relaxed again at a k-point where that band lies 0.27 eV higher. None gave a settled structure with those electrons localised in the gap. A DX centre isn't ruled out.", "These further numbers aren't settled. A state at a charge of 0 isn't counted, since some of the charge is in a band. If it is counted, then by HSE06's own states, at +1 and 0, (+1/0) lies 0.19 eV inside the conduction band. The energy of so spread an electron depends on the cell. At its one k-point, the perfect crystal's lowest empty level lies 0.40 eV above the conduction-band bottom, and the electron gains up to 0.08 eV by exchange with itself."], "on_the_method": {"known_error": "Twenty donors' levels were 0.13 eV from measured ones on average, but the eight deeper than 0.1 eV were 0.3 off and the worst 1.2."}}, "run_times": {"this_property": ["Our DFT code, r²SCAN single point, 2 runs (5 atoms): 6 s (64 k-points) and 6 s (240 k-points) on 4 vCPUs.", "Our DFT code, r²SCAN single point with band energies, 2 runs (5 atoms, 64 k-points): 5 s (bands at 9 k-points) and 10 s (bands at 78 k-points) on 4 vCPUs.", "Our DFT code, HSE06 single point with band energies (5 atoms, 72 k-points, bands at 5 k-points): 83 s on 16 vCPUs (Intel Xeon).", "Our DFT code, r²SCAN single point with band energies (5 atoms, 135 k-points, bands at 4 k-points): 10 s on 4 vCPUs (Intel Xeon).", "Our DFT code, r²SCAN DFPT Γ-point phonons, permittivity and Born charges with their ground state (5 atoms, 96 k-points, further k-points of its own for the field's response): 27 s on 16 vCPUs (Intel Xeon).", "pydefect, finite-size charge corrections, 10 runs: 1 to 3 s each on 4 vCPUs (AMD EPYC), summing to 26 s.", "Its runs, timed or not, include those on the perfect crystal, and the semilocal search for the defect's structures."]}}